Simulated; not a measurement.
{"formula": "Hf2Co3", "space_group": "Cmce", "property": "magnetic ground state among collinear orders", "method": {"name": "r²SCAN", "program": "dft", "known_error": "On metals of V to Ni other than oxides and halides in our tests, it told rightly whether a magnet has a net moment or is an antiferromagnet in 82 of 96, made strong magnets' net moments 14% too large on average, and gave moments to 13 of 22 that have no magnetic order. Its competing phases and elements may have used any of our builds. Put on one zero, their energies agreed within 0.13 meV per atom in nine of ten, but about one magnetic run in fifty ended in another state."}, "notes": ["The moments are spins alone, and a site's is that within a sphere whose radius is about 0.4 of its atom's shortest bond.", "A label such as Co1 counts that element's sites, in the structure's order.", "The values with spin–orbit coupling rest on a further run, with no atom moved and the spins started along c. All the others leave it out.", "r²SCAN puts the magnetic metals Cr, Fe and Co too low in energy beside many of their compounds, so one that has been made can seem unstable, most of all where that element is among its competing phases.", "Plain r²SCAN's moments in the antiferromagnetic metals that we tested were about right where the measured ones are large, but 1 to 2 μB too high where those are about 2 μB or less. Plain r²SCAN also gives moments, small or large, to many metals that have no magnetic order."], "caution": "Some of these results are doubtful; see the notes after them.", "structure": {"cell": {"a": 5.082, "b": 8.711, "c": 6.721}, "sites": [["Hf", "8f", 0, 0.162, 0.4035], ["Co", "4a", 0, 0, 0], ["Co", "8e", 0.25, 0.3945, 0.25]], "relaxed_in": "r²SCAN", "starting_structure": "a calculated one from the Alexandria database"}, "values": {"magnetic_order": "antiferromagnetic", "kind_of_order_is_decided_in_this_method": true, "net_moment_μB_per_formula_unit": 0.0, "site_moments_μB": {"Hf": [0.04, -0.04], "Co1": [1.73, -1.73], "Co2": [0.93, -0.93]}, "with_spin_orbit": {"sizes_of_spin_moments_μB": {"Co": {"from": 0.92, "to": 1.73}}}, "without_it_on_the_same_k_points": {"sizes_of_spin_moments_μB": {"Co": {"from": 0.93, "to": 1.73}}}, "list_of_orders": [{"order": "the ground state's order (spins opposed in all of the Co1–Co2 pairs at 4.08 Å, none of the Co1–Co1 pairs at 4.19 Å and all at 5.06 Å)", "energy_meV_per_magnetic_atom": -15.0}, {"order": "parallel spins", "energy_meV_per_magnetic_atom": 0}, {"order": "spins opposed in half of the Co1–Co2 pairs at 4.08 Å, half of the Co1–Co1 pairs at 4.19 Å and half at 5.06 Å (0.9 to 1.7 μB on only 2/3 of the Co)", "energy_meV_per_magnetic_atom": 7.8}]}, "ground_state": {"method": "r²SCAN", "program": "dft", "energy_above_hull_meV_per_atom": 123}, "notes_on_the_results": {"notes": ["By their coarse meshes of k-points, the list's energies can be several meV off.", "Spins are parallel out to 3.83 Å, and opposed in all of the Co1–Co2 pairs at 4.03 Å and in all of the Co2–Co2 pairs at 4.20 Å. The spins form (010) layers 0.9 to 2.5 Å apart, three up and three down.", "This is the lowest state found from 21 collinear starts. The list's distances and energies, per Co, are from rougher runs with fewer k-points, on the structure relaxed from parallel spins. With the two compared states relaxed and with the full k-points, this state lies 21 meV per Co below parallel spins. The list leaves out further states, from +29 up."]}}